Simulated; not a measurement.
{"formula": "Cr2MnZnN", "space_group": "Amm2", "property": "electric field gradients and quadrupole couplings", "method": {"name": "r²SCAN", "program": "dft", "known_error": "In our tests on 74 crystals, none a known magnet or with a U, 83 quadrupole couplings lay typically 10% from the measured ones, but small ones can be far off, and in four salts with nearly degenerate d orbitals Fe's Mössbauer splittings were mostly 1.6 to 3 times too large."}, "notes": ["The gradients are for atoms at rest. Vzz is the tensor's principal value of largest size. A coupling is the size of eQVzz/h, for the isotope's tabulated quadrupole moment Q (Stone, IAEA, INDC(NDS)-0833, 2021).", "The gradients are those of the magnetic state, whose order, uneven filling of the orbitals or slight distortion can give a site a gradient or an asymmetry that the structure's symmetry forbids. Where it makes a site's atoms differ, the largest is given. An NQR line leaves out the hyperfine field of that order, which would split it.", "The remaining notes are on the crystal's structure and ground state.", "r²SCAN can give a metal moments that are too large, or that the real one lacks, and can choose the wrong order.", "r²SCAN's large moments on Cr made several metals' volumes over 5% too large in our tests.", "r²SCAN puts the magnetic metals Cr, Fe and Co too low in energy beside many of their compounds, so this crystal's energy above the hull may be too high."], "caution": "Some of these results are doubtful; see the notes after them.", "structure": {"cell": {"a": 3.957, "b": 5.778, "c": 5.484}, "sites": [["Cr", "4d", 0, 0.2482, 0], ["Mn", "2b", 0.5, 0, 0.2237], ["Zn", "2b", 0.5, 0, 0.735], ["N", "2a", 0, 0, 0.2525]], "relaxed_in": "r²SCAN", "starting_structure": "a calculated one from the Alexandria database"}, "values": {"sites": {"Cr": {"Vzz_1e21_V_per_m2": -5.46, "asymmetry": 0.07, "isotope": "53Cr", "quadrupole_coupling_size_MHz": 19.8, "highest_NQR_line_MHz": 9.91}, "Mn": {"Vzz_1e21_V_per_m2": -6.76, "asymmetry": 0.25, "Vzz_axis": "along a (towards a neighbouring N)", "isotope": "55Mn", "quadrupole_coupling_size_MHz": 53.9, "highest_NQR_line_MHz": 16.0}, "Zn": {"Vzz_1e21_V_per_m2": 1.03, "asymmetry": 0.72, "isotope": "67Zn", "quadrupole_coupling_size_MHz": 3.03, "highest_NQR_line_MHz": 0.84}, "N": {"Vzz_1e21_V_per_m2": 1.45, "asymmetry": 0.21, "isotope": "14N", "quadrupole_coupling_size_MHz": 0.717, "highest_NQR_line_MHz": 0.575}}}, "ground_state": {"method": "r²SCAN", "program": "dft", "energy_above_hull_meV_per_atom": 48, "magnetic_order": "antiferromagnetic"}, "notes_on_the_results": {"notes": ["By Löwdin's projections, Mn's d orbitals hold 5.60 electrons, and dxy + dx²−y² − (dxz + dyz)/2 − dz² is +0.08, with z along the axis of Vzz. These counts move charge from anions to cations, so they compare only between sites with like neighbours, and to about 0.03 electron. A positive imbalance makes Vzz more positive, but uneven p orbitals, which aren't counted, often outweigh it.", "At Cr, Zn and N, a coarser mesh of k-points may change the gradient by up to a quarter, or by 0.04 × 10²¹ V/m² where it is small.", "The remaining notes are on the crystal's structure and ground state.", "The crystal's relaxation began in space group P4/mmm with 5 atoms in the primitive cell, and didn't keep that symmetry.", "The ground state's bands, in r²SCAN, touch or overlap only slightly, and that functional can close a real gap."]}, "run_times": {"this_property": ["r²SCAN single point with electric field gradients, 2 runs (10 atoms, spin-polarised): 2.3 min (1,512 k-points) and 4.2 min (3,080 k-points) on 16 vCPUs (AMD EPYC).", "r²SCAN single point (10 atoms, 768 k-points, spin-polarised): 84 s on 16 vCPUs (AMD EPYC).", "Together these used 2.1 vCPU-hours."]}}